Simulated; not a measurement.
{"material": "amorphous SiO₂/largely crystalline HfO₂ with an oxide layer of 50% Pb and 50% Sr", "family": "dipole layers between amorphous silica and largely crystalline hafnia", "design": {"dopant": "Sr", "codopant": "Pb", "share": 50}, "added_cations_1e14_per_cm2": {"Pb": 3.63, "Sr": 3.63}, "method": "Learned potentials made this structure. NEP89 quenched the two films, and PET-MAD relaxed them, and then, with every mass set to 25 u, melted the middle of the stack at 5000 K, held it at 3200 K for 4.5 ps, cooled it to 1400 K in 9 ps and then to 100 K, and relaxed it. r²SCAN at 500 eV (PAW, Γ point, dipole correction) then relaxed it for up to 12 steps, towards 0.12 eV/Å. Atoms tagged 0 stayed where the potentials put them, and those tagged 2 moved as one body. The undoped stacks' and crystalline oxides' values were calculated beforehand in the DFT code, with the same PAW files. A threshold shift is the vacuum step of a blank, which is the same stack with a layer of HfO₂, less this stack's.", "check_against_measurements": "This method missed its check: for six elements, differences between mean shifts were 0.32 V off, where 0.25 was allowed and predicting no change gives 0.44. That supports a large change's direction, and not its size. The other quantities are unchecked. No measured shift was compared for Pb. Measured with Sr alone, in other stacks: the most negative of five caps of unknown dose (Kirsch et al., Applied Physics Letters, 2008), whose shifts were 0.25 to 0.6 V in size (Sivasubramani et al., VLSI Symposium 2007).", "limits": "There is no silicon channel, gate metal or fixed charge, and the layer was put at the interface by hand. The potentials have no explicit long-range electrostatics. PET-MAD's energies favour large dipoles more than r²SCAN's do, so it probably exaggerates differences between layers. The slab's free faces can set its gap. The melt's height is fixed by an assumed volume for each oxide, which the added thickness mostly repeats.", "note": "This is one small glass. Its step scatters from glass to glass by 0.6 to 1.2 V, depending on the layer, so only the mean of many is a prediction. A state's shares are as the DFT code divides it among the atoms, and another division would give other shares.", "zero_of_the_shifts": "The blank only adds HfO₂ to HfO₂, which should shift nothing, yet its vacuum step lies 0.26 ± 0.05 V from that of the stack with no layer, for an unknown cause. So the zero of these shifts is unsure by about that much, and those from the blank were mostly more negative than the measured ones.", "threshold_shift_of_all_cells_V": {"mean": -1.064, "standard_error": 0.081, "cells": 126, "mean_from_the_stack_with_no_layer": -0.791}, "left_out_of_the_mean_because": "the gap was under 0.2 eV", "r2SCAN": {"vacuum_step_hafnia_less_silica_eV": -1.158, "slab_gap_eV": 0.041, "highest_filled_state_shares": {"O": 0.4, "Si": 0.31, "Hf": 0.0, "Sr": 0.0, "Pb": 0.29}, "lowest_empty_state_shares": {"O": 0.61, "Si": 0.04, "Hf": 0.02, "Sr": 0.02, "Pb": 0.31}, "threshold_shift_V": -0.212, "largest_force_left_eV_per_angstrom": 0.439, "dopants": {"Pb": {"effective_coordination_number": 3.27, "oxygen_bond_angstrom": 2.311, "share_of_its_oxygens_on_Si": 0.45, "share_of_its_oxygens_on_Hf": 0.45}, "Sr": {"effective_coordination_number": 4.56, "oxygen_bond_angstrom": 2.491, "share_of_its_oxygens_on_Si": 0.53, "share_of_its_oxygens_on_Hf": 0.6}}, "Si_O_Si_bridges": 41, "oxygens_on_one_Si": 13, "O_O_bonds": 0}, "structure_from_the_learned_potentials": {"cell_angstrom": [10.5, 10.5, 29.0], "elements": "O O Si O O O O Si Si O O Si O O O Si O O Si Si Si O O Si O O O Si O O Si Si O O O O O Si Si O O O Si Si O O Si O O Si O O O O O O O O O Si O Si Si O O O O Si Si O O Si Hf O O O Hf Hf O O O Hf O Hf O Hf Hf O O Hf Hf O O O O Hf O O O O Hf Hf O Hf Hf O O O O O O O O O Hf Hf Hf Hf O O O O O Hf O O Hf O O O O Hf O O O Hf Hf O O O Hf O O O Sr Sr O Sr O O O O Pb O Pb O Pb Sr O Pb", "tags": "1000101110101100011011011111001100111011010100010001010111100101000010001122121211112122222221222112121221121122111212221221111111121222112212211111111111111111", "positions_angstrom": [[9.6, 2.105, 10.765], [0.514, 7.755, 7.844], [7.578, 5.099, 5.882], [5.448, 2.96, 7.237], [10.468, 10.017, 10.464], [6.96, 9.418, 5.665], [9.428, 7.729, 11.556], [8.226, 0.439, 13.654], [2.627, 0.553, 9.278], [1.35, 4.02, 5.298], [2.113, 9.476, 13.225], [0.034, 3.964, 6.282], [1.297, 1.496, 9.34], [4.587, 9.52, 12.3], [3.249, 5.728, 5.528], [6.077, 6.374, 8.136], [7.47, 6.648, 5.309], [9.894, 6.083, 9.631], [10.34, 1.026, 9.827], [3.808, 7.034, 6.292], [5.075, 4.948, 10.59], [6.132, 4.324, 11.63], [5.039, 7.69, 5.464], [8.638, 1.063, 16.457], [1.105, 6.159, 11.741], [7.942, 9.544, 10.19], [6.766, 10.448, 13.186], [8.044, 7.297, 16.494], [6.71, 7.757, 7.569], [0.316, 5.029, 7.474], [6.877, 0.054, 9.573], [2.987, 9.408, 11.903], [4.504, 6.445, 7.666], [2.979, 3.756, 7.369], [4.768, 1.6, 13.137], [2.901, 0.139, 10.807], [9.241, 4.968, 11.887], [4.164, 3.02, 8.194], [10.036, 6.245, 11.264], [9.186, 10.085, 12.652], [4.05, 3.232, 5.046], [1.977, 6.141, 9.289], [5.555, 2.891, 5.63], [9.25, 9.304, 11.26], [9.461, 0.794, 8.476], [3.743, 1.508, 8.602], [9.966, 0.881, 6.947], [5.961, 0.706, 10.693], [0.534, 10.145, 6.634], [2.902, 4.169, 5.778], [2.411, 9.718, 8.374], [6.033, 6.039, 9.721], [6.595, 4.036, 5.118], [6.984, 8.555, 16.503], [0.008, 2.388, 6.67], [9.249, 7.314, 15.488], [8.485, 7.334, 18.162], [3.749, 5.645, 11.214], [2.766, 8.06, 11.006], [0.559, 6.25, 8.485], [9.084, 4.483, 5.717], [5.449, 0.396, 12.366], [1.488, 8.949, 7.288], [4.58, 3.83, 9.526], [8.576, 0.774, 6.137], [6.12, 1.372, 5.455], [6.996, 5.216, 7.418], [7.029, 0.372, 6.391], [2.436, 6.511, 10.809], [2.605, 8.134, 6.402], [6.599, 0.377, 8.016], [6.583, 7.89, 5.945], [1.809, 1.989, 18.49], [5.867, 3.846, 18.275], [6.518, 5.571, 23.946], [1.599, 0.323, 22.14], [4.416, 3.834, 19.865], [2.71, 9.07, 22.422], [8.439, 3.875, 18.303], [9.376, 3.821, 21.942], [0.629, 3.862, 18.203], [7.01, 5.513, 18.657], [5.52, 2.104, 20.074], [9.745, 3.823, 19.87], [4.076, 2.073, 23.911], [1.944, 9.082, 18.413], [0.124, 0.319, 23.528], [4.129, 0.323, 21.946], [9.324, 2.072, 23.902], [2.713, 2.072, 22.431], [7.96, 5.57, 22.419], [9.323, 5.575, 23.898], [6.52, 9.066, 23.947], [3.168, 3.921, 18.234], [1.267, 2.071, 23.954], [5.375, 0.317, 23.531], [4.126, 3.82, 21.947], [0.719, 0.262, 18.252], [2.471, 8.928, 16.429], [6.845, 3.818, 22.14], [4.464, 7.313, 19.919], [5.373, 7.317, 23.525], [3.044, 9.057, 20.208], [5.374, 3.818, 23.532], [7.962, 2.069, 22.424], [0.304, 5.602, 20.018], [9.987, 1.914, 16.342], [1.596, 3.82, 22.141], [5.546, 5.523, 20.142], [5.56, 9.097, 20.078], [9.374, 7.319, 21.935], [6.846, 0.319, 22.137], [3.274, 7.184, 18.312], [2.99, 5.538, 20.288], [6.96, 2.148, 18.577], [0.121, 3.82, 23.53], [6.968, 9.112, 18.563], [2.71, 5.572, 22.425], [1.266, 5.573, 23.948], [9.378, 0.324, 21.94], [8.282, 5.601, 20.256], [4.124, 7.318, 21.941], [6.519, 2.067, 23.951], [4.456, 0.334, 19.844], [8.519, 0.308, 17.966], [0.307, 2.062, 19.971], [9.764, 0.288, 19.773], [5.955, 0.352, 18.317], [0.337, 9.078, 20.049], [3.212, 0.395, 18.281], [2.97, 2.124, 20.217], [0.121, 7.32, 23.522], [8.293, 9.127, 20.143], [1.593, 7.321, 22.13], [4.076, 9.068, 23.897], [7.96, 9.069, 22.417], [1.798, 5.664, 18.571], [7.33, 2.048, 16.458], [6.844, 7.32, 22.129], [1.268, 9.067, 23.947], [9.771, 7.379, 19.805], [9.325, 9.071, 23.892], [4.074, 5.573, 23.902], [8.263, 2.019, 20.177], [3.096, 0.261, 15.132], [6.24, 3.399, 14.066], [5.921, 7.29, 18.454], [0.976, 7.626, 15.138], [7.182, 5.89, 16.537], [0.695, 7.377, 18.217], [2.281, 2.171, 16.299], [4.688, 4.91, 15.094], [10.281, 2.92, 12.747], [8.369, 2.055, 13.408], [9.723, 4.084, 16.412], [1.866, 5.628, 16.354], [3.149, 4.004, 16.047], [4.774, 7.154, 16.32], [8.574, 0.042, 15.17], [7.964, 4.021, 10.207]]}, "structure_after_r2SCAN": {"cell_angstrom": [10.5, 10.5, 29.0], "elements": "O O Si O O O O Si Si O O Si O O O Si O O Si Si Si O O Si O O O Si O O Si Si O O O O O Si Si O O O Si Si O O Si O O Si O O O O O O O O O Si O Si Si O O O O Si Si O O Si Hf O O O Hf Hf O O O Hf O Hf O Hf Hf O O Hf Hf O O O O Hf O O O O Hf Hf O Hf Hf O O O O O O O O O Hf Hf Hf Hf O O O O O Hf O O Hf O O O O Hf O O O Hf Hf O O O Hf O O O Sr Sr O Sr O O O O Pb O Pb O Pb Sr O Pb", "tags": "1000101110101100011011011111001100111011010100010001010111100101000010001122121211112122222221222112121221121122111212221221111111121222112212211111111111111111", "positions_angstrom": [[9.824, 2.122, 10.774], [0.514, 7.755, 7.844], [7.578, 5.099, 5.882], [5.448, 2.96, 7.237], [10.47, 9.974, 10.413], [6.96, 9.418, 5.665], [9.429, 7.763, 11.527], [8.041, 0.581, 13.288], [2.638, 0.558, 9.241], [1.35, 4.02, 5.298], [1.738, 9.695, 12.966], [0.034, 3.964, 6.282], [1.306, 1.462, 9.233], [4.29, 9.526, 12.564], [3.249, 5.728, 5.528], [6.077, 6.374, 8.136], [7.47, 6.648, 5.309], [9.903, 6.094, 9.616], [10.381, 0.99, 9.802], [3.808, 7.034, 6.292], [5.062, 4.995, 10.539], [6.019, 4.277, 11.575], [5.039, 7.69, 5.464], [8.259, 1.774, 15.871], [1.077, 6.165, 11.69], [7.866, 9.65, 10.218], [6.631, 10.402, 12.99], [7.447, 7.94, 15.809], [6.71, 7.757, 7.569], [0.316, 5.029, 7.474], [6.946, 0.444, 9.662], [2.807, 9.451, 11.838], [4.504, 6.445, 7.666], [2.979, 3.756, 7.369], [4.622, 1.607, 13.018], [2.904, 0.168, 10.766], [9.228, 5.033, 11.998], [4.164, 3.02, 8.194], [9.972, 6.23, 11.242], [9.151, 10.115, 12.58], [4.05, 3.232, 5.046], [1.996, 6.153, 9.248], [5.555, 2.891, 5.63], [9.171, 9.324, 11.156], [9.461, 0.794, 8.476], [3.743, 1.508, 8.602], [9.966, 0.881, 6.947], [5.591, 0.408, 10.637], [0.534, 10.145, 6.634], [2.902, 4.169, 5.778], [2.411, 9.718, 8.374], [5.982, 6.1, 9.715], [6.595, 4.036, 5.118], [6.409, 9.209, 15.832], [0.008, 2.388, 6.67], [8.639, 7.865, 14.813], [7.931, 8.015, 17.464], [3.726, 5.679, 11.186], [2.702, 8.077, 10.99], [0.559, 6.25, 8.485], [9.084, 4.483, 5.717], [5.251, 0.34, 12.263], [1.488, 8.949, 7.288], [4.544, 3.87, 9.488], [8.576, 0.774, 6.137], [6.12, 1.372, 5.455], [6.996, 5.216, 7.418], [7.029, 0.372, 6.391], [2.405, 6.517, 10.781], [2.605, 8.134, 6.402], [6.599, 0.377, 8.016], [6.583, 7.89, 5.945], [1.306, 2.665, 17.764], [5.343, 4.468, 17.59], [6.018, 6.245, 23.243], [1.099, 0.997, 21.437], [3.872, 4.476, 19.13], [2.21, 9.744, 21.719], [7.902, 4.548, 17.614], [8.875, 4.495, 21.238], [0.089, 4.533, 17.523], [6.455, 6.151, 17.967], [5.01, 2.752, 19.391], [9.227, 4.492, 19.159], [3.575, 2.747, 23.207], [1.411, 9.735, 17.737], [-0.377, 0.993, 22.824], [3.629, 0.998, 21.243], [8.824, 2.746, 23.198], [2.212, 2.746, 21.728], [7.46, 6.244, 21.715], [8.822, 6.249, 23.194], [6.019, 9.74, 23.243], [2.626, 4.588, 17.507], [0.766, 2.745, 23.251], [4.874, 0.991, 22.828], [3.626, 4.494, 21.244], [0.208, 0.927, 17.557], [1.954, 9.531, 15.843], [6.345, 4.492, 21.436], [3.923, 7.949, 19.206], [4.873, 7.992, 22.821], [2.531, 9.718, 19.517], [4.873, 4.493, 22.829], [7.461, 2.744, 21.72], [-0.218, 6.274, 19.332], [9.473, 2.764, 15.582], [1.096, 4.495, 21.437], [5.01, 6.164, 19.443], [5.033, 9.743, 19.387], [8.873, 7.993, 21.232], [6.346, 0.993, 21.433], [2.74, 7.806, 17.612], [2.468, 6.196, 19.595], [6.468, 2.799, 17.923], [-0.379, 4.494, 22.826], [6.43, 9.73, 17.893], [2.21, 6.246, 21.721], [0.765, 6.247, 23.245], [8.877, 0.998, 21.236], [7.756, 6.292, 19.555], [3.624, 7.992, 21.237], [6.018, 2.741, 23.247], [3.95, 0.994, 19.14], [8.077, 1.113, 17.398], [-0.194, 2.74, 19.276], [9.294, 0.967, 19.117], [5.467, 0.996, 17.642], [-0.183, 9.738, 19.381], [2.721, 1.052, 17.571], [2.466, 2.785, 19.51], [-0.379, 7.994, 22.818], [7.773, 9.79, 19.454], [1.092, 7.995, 21.426], [3.576, 9.742, 23.193], [7.46, 9.743, 21.713], [1.269, 6.314, 17.868], [6.854, 2.605, 15.811], [6.344, 7.994, 21.426], [0.767, 9.741, 23.243], [9.239, 8.042, 19.099], [8.825, 9.745, 23.188], [3.574, 6.247, 23.198], [7.754, 2.728, 19.532], [2.806, 0.816, 14.643], [5.795, 3.645, 13.854], [5.371, 7.941, 17.764], [0.338, 8.4, 14.457], [6.594, 6.532, 15.886], [0.144, 8.043, 17.541], [1.791, 2.752, 15.655], [4.197, 5.458, 14.588], [10.153, 3.087, 12.802], [8.052, 2.157, 12.824], [9.201, 4.986, 15.7], [1.219, 6.296, 15.67], [2.447, 4.66, 15.202], [4.192, 7.781, 15.516], [8.427, 0.518, 14.863], [7.723, 3.171, 10.193]]}, "run_times": ["melt and quench of 2 cells with the learned potential PET-MAD, 64 runs (160 atoms): 3,573 to 6,079 s each on 4 vCPUs (AMD EPYC, Intel Xeon).", "r²SCAN relaxation, 128 runs (160 atoms): 104 to 586 s each on 16 vCPUs (AMD EPYC, Intel Xeon).", "HSE06 single point, 4 runs (160 atoms): 405 to 635 s each on 16 vCPUs (AMD EPYC)."]}